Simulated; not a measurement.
{"property": "how strain changes a hop's barrier", "host": "fluorite-type CaF2", "formula": "CaF2", "defect": "Cu on a site of Ca paired with a vacancy of Ca", "symbol": "Cu_Ca–v_Ca", "method": "Plane-wave PAW DFT, in a supercell of 120 sites with one k-point away from Γ, Gaussian smearing of 0.01 eV and no symmetry, at 0 K and without vibrations, dispersion or spin–orbit coupling. The starts are the lowest form and the highest saddle of the lowest path for long-range travel that a search with elastic bands had found in r²SCAN, without strain and with an older build. That path keeps the vacancy within 5.5 Å of the guest. r²SCAN relaxed the atoms to 0.005 eV/Å without strain, and to 0.01 at each strain of the series. The saddle, to twice those forces, came from a minimum-mode search that tested its curvature and order once but not its ends, and was mostly followed by relaxations across that mode and our own Newton steps along it. HSE06 and PBEsol each moved the atoms again, without strain. Each method has its own lattice and elastic constants, and its cutoff's middle is 570 eV in r²SCAN, 510 eV in HSE06 and 510 eV in PBEsol. Each relaxed cell was searched for lower electronic states, with an open shell's net spin held. A strained one starts from the unstrained structure and magnetic order, so another form may come lower under strain. Dipoles come from the stress less the perfect supercell's, averaged over the defect's own symmetry. Charged formation energies have Kumagai and Oba's correction, with r²SCAN's static permittivity and its slope in the strain. Their dipoles take the band edge's own slope, in place of the program's estimated offset. A barrier is a plain difference of energies.", "known_error": "This kind missed its check against measurements. The main methods missed five measured migration volumes, all small, by 93% of their mean size on average. Only one was in a host with a gap, germanium, where r²SCAN has the right sign but over twice the size. No saddle's anisotropy was checked. A migration volume can depend on the supercell's size, mostly in oxides and Ge. In r²SCAN a larger supercell changed 13 of 77 migration volumes by over 10% and 0.5 Å³, with a median of 19% among those. Ten of them were among the 32 in oxides, and two among the five in Ge.", "definitions": "Strain and stress are positive in tension. The conventional cell's a lies along x and its b in the plane of x and y, and tensors are listed as xx, yy, zz, yz, xz and xy. The elastic dipole is minus the formation energy's slope in the strain, with the atoms' chemical potentials fixed. The relaxation volume is that energy's slope in the pressure, where 1 Å³ is 6.24 meV/GPa. It's the crystal's change of volume at a fixed number of sites. An atom's listed neighbours are only its nearest, and may leave out bonds that are over about a tenth longer. So these volumes and the series leave out the new site that a vacancy's atom may take elsewhere, which its formation volume and enthalpy would include. A charged defect's values depend on where its electrons go, and have the Fermi level tied to the valence band's top unless they name the conduction band. Where a strain splits either edge, dipoles and slopes take its mean. The barrier is the saddle's energy over the lowest form's, which needn't lie beside it, and leaves out the defect's formation. The migration dipole is the saddle's less the mean over the lowest form's orientations, and a positive migration volume means that pressure raises the barrier. Under biaxial strain the crystal is a film on the named plane with a free face, and under uniaxial stress a bar along the named direction with free sides, both by linear elasticity. Slopes are for the printed orientation under each equivalent plane or direction. The series takes at each sign the one that lowers the energy most, as if the defect could turn, and does so for the form and the saddle separately, so it gives the easiest copy of this hop, which needn't be enough for long-range travel. The barrier's slopes hold only while a strain splits the lowest form's orientations by less than kT.", "notes": ["Another saddle on the path lay within 0.15 eV of this one, and could become the highest under strain.", "This charge needn't be the stable one at a given Fermi level.", "All the methods share a supercell and k-point that needn't have the host's symmetry. Where an unpaired electron has nearly equal orbitals to choose from, that can pick one or turn the dipole.", "In r²SCAN the correction for the charge's images gives +5 Å³ of the relaxation volume of the lowest form, which is less sure for that."], "host_crystal": {"space_group": "Fm-3m", "a_b_c_Å": {"r²SCAN": [5.438, 5.438, 5.438], "HSE06": [5.468, 5.468, 5.468], "PBEsol": [5.42, 5.42, 5.42]}, "volume_per_atom_Å3": {"r²SCAN": 13.4, "HSE06": 13.62, "PBEsol": 13.27}, "bulk_modulus_GPa": {"r²SCAN": 89, "HSE06": 83, "PBEsol": 86}, "elastic_constants_in_r²SCAN_GPa": {"C11": 172, "C12": 48, "C44": 35}, "band_gap_eV": {"r²SCAN": 8.03, "HSE06": 9.34, "PBEsol": 7.24}, "gap_under_pressure_meV_per_GPa": {"r²SCAN": 67.1, "HSE06": 76.0, "PBEsol": 67.5}}, "lowest_form": {"charge": -2, "net_spin_μB": 1, "structure_in_r²SCAN": {"point_group_within_0.04_Å": "m", "in_words": "One Cu has 4 F at 1.93 to 2.01 Å, and lies on a site of Ca, which in the perfect crystal has 8 neighbours at a mean 2.35 Å. A site of Ca, which in the perfect crystal has 8 neighbours at a mean 2.35 Å, is empty, with 6 F at 2.55 to 2.58 Å and 2 F at 2.85 to 2.86 Å from its middle. The host's other largest moves are F by 0.60 Å, F by 0.60 Å, F by 0.31 Å and F by 0.31 Å. The largest moments, in μB, are 0.78 on Cu.", "nearest_atoms_Å": ["Cu -1.38 -1.38 0.00", "F -0.40 -0.40 1.34", "F -0.41 -0.39 -1.34", "F -2.50 -2.48 -1.27", "F -2.49 -2.48 1.26", "F 2.83 -0.11 1.48", "F 2.83 -0.11 -1.49", "F -0.11 2.84 1.48", "F -0.10 2.84 -1.47", "F 2.87 2.85 1.49", "F 2.88 2.85 -1.50"]}, "Bader_charges_and_volumes_in_r²SCAN": "Cu +1.42 e and 10.0 Å³; the perfect host's Ca +1.69 e and 11.3 Å³; the perfect host's F -0.85 e and 14.4 Å³", "elastic_dipole_eV": {"r²SCAN": [7.9, 7.7, 3.7, 0.0, 0.0, -3.5], "HSE06": [8.8, 8.5, 4.7, 0.0, 0.1, -3.5], "PBEsol": [8.4, 8.1, 4.4, 0.0, 0.0, -3.4]}, "relaxation_volume_Å3": {"r²SCAN": 11.5, "HSE06": 14.1, "PBEsol": 12.9}, "relaxation_volume_with_the_Fermi_level_at_the_conduction_band_Å3": {"r²SCAN": -10.0, "HSE06": -10.3, "PBEsol": -8.7}}, "saddle": {"charge": -2, "net_spin_μB": 1, "structure_in_r²SCAN": {"point_group_within_0.04_Å": "1", "in_words": "One Cu has 4 F at 1.93 to 1.99 Å and 1 F at 2.26 Å, and lies 0.27 Å from a site of Ca, which in the perfect crystal has 8 neighbours at a mean 2.35 Å. One F has 1 Cu at 1.93 Å, 1 Ca at 2.14 Å and 1 Ca at 2.29 Å, and lies 0.90 Å from a site of F, which in the perfect crystal has 4 neighbours at a mean 2.35 Å. One Ca lies between the sites, with 4 F at 2.11 to 2.30 Å, 1 F at 2.47 Å and 1 Cu at 3.03 Å. A site of Ca, which in the perfect crystal has 8 neighbours at a mean 2.35 Å, is empty, with 7 F at 2.45 to 2.64 Å and 1 F at 3.12 Å from its middle. A site of Ca, which in the perfect crystal has 8 neighbours at a mean 2.35 Å, is empty, with 7 F at 2.40 to 2.57 Å and 1 F at 2.74 Å from its middle. The host's other largest moves are F by 0.67 Å, F by 0.55 Å, F by 0.46 Å and F by 0.32 Å. The largest moments, in μB, are 0.78 on Cu.", "nearest_atoms_Å": ["Cu -0.86 -1.92 -1.03", "F 0.19 -1.12 0.38", "Ca -0.41 0.90 0.00", "F -2.02 -2.79 -2.33", "F -1.95 -2.96 0.21", "F -0.02 -0.43 -2.04", "F 0.56 2.75 0.31", "F -2.31 -0.29 0.11", "F 0.60 -3.05 -2.33", "Ca 1.94 -1.75 1.72", "F -2.13 2.41 0.19", "F 0.83 -3.42 0.56", "F 0.36 2.43 -2.37", "F -2.25 -0.37 3.08", "F 0.67 -0.37 3.03", "F 3.28 -0.42 0.46", "F -2.27 2.53 3.13", "F 3.32 -0.40 -2.50", "F 0.68 2.52 3.14", "F 3.37 2.53 -2.52"]}, "Bader_charges_and_volumes_in_r²SCAN": "Cu +1.41 e and 9.5 Å³; F -0.77 e and 14.0 Å³; Ca +1.69 e and 13.3 Å³", "elastic_dipole_eV": {"r²SCAN": [11.9, 17.4, 7.0, -1.0, 4.1, -3.9], "HSE06": [13.3, 18.1, 8.9, -1.0, 4.0, -4.0], "PBEsol": [12.9, 17.3, 8.1, -1.0, 3.7, -3.9]}, "relaxation_volume_Å3": {"r²SCAN": 21.7, "HSE06": 25.8, "PBEsol": 23.7}, "relaxation_volume_with_the_Fermi_level_at_the_conduction_band_Å3": {"r²SCAN": 0.2, "HSE06": 1.4, "PBEsol": 2.0}}, "hop": {"largest_moves_between_its_ends": "Ca by (0.7, -0.1, -2.1) Å and F by (0.4, -0.4, -0.6) Å", "barrier_eV": {"r²SCAN": 1.85, "HSE06": 1.72, "PBEsol": 1.7}, "migration_dipole_eV": {"r²SCAN": [5.5, 11.1, 0.7, -1.0, 4.1, -3.9], "HSE06": [6.0, 10.8, 1.6, -1.0, 4.0, -4.0], "PBEsol": [6.0, 10.4, 1.3, -1.0, 3.7, -3.9]}, "migration_volume_Å3": {"r²SCAN": 10.3, "HSE06": 11.8, "PBEsol": 10.9}, "slopes_of_the_barrier": {"meV_per_%_of_biaxial_strain": {"(0 0 1)": {"r²SCAN": -163, "HSE06": -160, "PBEsol": -157}, "(0 1 0)": {"r²SCAN": 0, "HSE06": -19, "PBEsol": -14}, "(1 0 0)": {"r²SCAN": -87, "HSE06": -93, "PBEsol": -83}}, "meV_per_%_of_strain_under_uniaxial_stress": {"[1 1 0]": {"r²SCAN": 14, "HSE06": 18, "PBEsol": 18}, "[1 -1 0]": {"r²SCAN": -100, "HSE06": -101, "PBEsol": -98}, "[1 0 -1]": {"r²SCAN": 61, "HSE06": 54, "PBEsol": 52}, "[0 1 1]": {"r²SCAN": -8, "HSE06": -9, "PBEsol": -7}, "[1 0 1]": {"r²SCAN": -60, "HSE06": -64, "PBEsol": -59}, "[0 1 -1]": {"r²SCAN": -38, "HSE06": -40, "PBEsol": -36}}}, "classical_rates_with_an_assumed_prefactor_of_1e13_per_s": {"at_400_°C": {"log10_of_hops_per_s": {"r²SCAN": -0.8, "HSE06": 0.1, "PBEsol": 0.3}, "factor_at_1_GPa_of_pressure": {"r²SCAN": 0.33, "HSE06": 0.28, "PBEsol": 0.31}, "range_of_the_methods_in_decades": 1.1}}}, "agreement_of_the_methods": "Each of the defect's volumes and slopes has 3 methods. Of the 14 that aren't close to zero, they differ on the sign of 1 (the biaxial slope for the barrier on (0 1 0)), and their range is a median 15% of the largest size.", "series_in_r²SCAN": {"hydrostatic_pressure": {"volume_change_%": [-1.5, 0.0, 1.5], "pressure_GPa": [1.39, 0.0, -1.29], "lowest_form": {"mean_distance_from_Cu_to_its_4_nearest_F_Å": [1.971, 1.97, 1.969], "mean_distance_from_an_empty_site_of_Ca_to_its_neighbours_Å": [2.604, 2.636, 2.668]}, "saddle": {"mean_distance_from_Cu_to_its_4_nearest_F_Å": [1.952, 1.953, 1.954], "mean_distance_from_an_empty_site_of_Ca_to_its_neighbours_less_any_that_has_left_its_site_Å": [2.546, 2.572, 2.598]}, "barrier_eV": [1.931, 1.847, 1.758]}, "biaxial_strain_on_(0 0 1)_unless_another_is_named": {"strain_%": [-2.0, -1.0, 0.0, 1.0, 2.0], "stress_GPa": [-4.1, -1.99, 0.0, 1.87, 3.64], "volume_change_per_unit_strain": 1.44, "lowest_form": {"plane": ["(1 0 0)", "(1 0 0)", null, "(0 0 1)", "(0 0 1)"], "mean_distance_from_Cu_to_its_4_nearest_F_Å": [1.967, 1.968, 1.97, 1.966, 1.961], "mean_distance_from_an_empty_site_of_Ca_to_its_neighbours_Å": [2.584, 2.609, 2.636, 2.672, 2.709]}, "saddle": {"plane": ["(0 1 0)", "(0 1 0)", null, "(0 0 1)", "(0 0 1)"], "mean_distance_from_Cu_to_its_4_nearest_F_Å": [1.951, 1.953, 1.953, 1.953, 1.952], "mean_distance_from_an_empty_site_of_Ca_to_its_neighbours_less_any_that_has_left_its_site_Å": [2.521, 2.545, 2.572, 2.596, 2.622]}, "barrier_eV": [1.845, 1.857, 1.847, 1.728, 1.611]}, "uniaxial_stress_along_[1 1 0]_unless_another_is_named": {"strain_%": [-1.0, 0.0, 1.0], "stress_GPa": [-1.04, 0.0, 1.02], "volume_change_per_unit_strain": 0.38, "lowest_form": {"direction": ["[1 1 0]", null, "[1 -1 0]"], "mean_distance_from_Cu_to_its_4_nearest_F_Å": [1.968, 1.97, 1.965], "mean_distance_from_an_empty_site_of_Ca_to_its_neighbours_Å": [2.626, 2.636, 2.644]}, "saddle": {"direction": ["[1 0 -1]", null, "[1 -1 0]"], "mean_distance_from_Cu_to_its_4_nearest_F_Å": [1.954, 1.953, 1.95], "mean_distance_from_an_empty_site_of_Ca_to_its_neighbours_less_any_that_has_left_its_site_Å": [2.564, 2.572, 2.579]}, "barrier_eV": [1.821, 1.847, 1.808]}}, "run_times": ["r²SCAN relaxation and search for lower states of the perfect supercell, in the DFT code (120 atoms): 142 s on 8 vCPUs (AMD EPYC).", "r²SCAN relaxation and search for lower states, in the DFT code (119 atoms): 228 s on 8 vCPUs (Intel Xeon).", "r²SCAN relaxations and searches for lower states under strain of the perfect supercell, in the DFT code, 7 runs (120 atoms): 189 to 493 s each on 8 vCPUs (AMD EPYC, Intel Xeon).", "r²SCAN relaxations and searches for lower states under strain, in the DFT code (119 atoms): 1,153 s on 8 vCPUs (AMD EPYC).", "r²SCAN saddle search and search for lower states, in the DFT code (119 atoms): 1,033 s on 8 vCPUs (Intel Xeon).", "r²SCAN saddle searches and searches for lower states under strain, in the DFT code (119 atoms): 3,576 s on 8 vCPUs (Intel Xeon).", "HSE06 relaxation and search for lower states of the perfect supercell, in the DFT code (120 atoms): 22 s on one H200.", "HSE06 relaxation and search for lower states, in the DFT code (119 atoms): 24 s on one H200.", "HSE06 saddle search and search for lower states, in the DFT code (119 atoms): 33 s on one H200.", "PBEsol relaxation and search for lower states of the perfect supercell, in the DFT code (120 atoms): 75 s on 8 vCPUs (AMD EPYC).", "PBEsol relaxation and search for lower states, in the DFT code (119 atoms): 92 s on 8 vCPUs (AMD EPYC).", "PBEsol saddle search and search for lower states, in the DFT code (119 atoms): 110 s on 8 vCPUs (AMD EPYC)."]}